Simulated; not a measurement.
{"formula": "Ta3NbMo8", "space_group": "Immm", "property": "relaxed structure and formation energy", "method": {"name": "r²SCAN", "program": "dft", "known_error": "On alloys and other crystals with few anions or none in our tests, it missed measured formation enthalpies by 0.05 eV per atom and volumes by 1.5% on average. Its competing phases and elements may have used any of our builds. Put on one zero, their energies agreed within 0.13 meV per atom in nine of ten, but about one magnetic run in fifty ended in another state."}, "notes": ["A learned potential took the relaxation's first steps, and DFT finished it. No distortion of lower symmetry was looked for, except any that an order of spins or orbitals brings, so the crystal may be unstable against one.", "The values with spin–orbit coupling rest on a further run, with no atom moved. All the others leave it out.", "The hull is built from a list of measured and predicted phases of these elements, in the same method. Most of those were relaxed by a learned potential and then loosely by DFT, which in a few left the potential's cell as it was.", "In our tests the cohesive energies of 22 transition metals missed by 0.4 eV per atom on average, and a compound carries its elements' errors in proportion.", "The states at the Fermi level are averaged over about 0.1 eV.", "A label such as Ta1 counts that element's sites, in the structure's order.", "The formation energy is relative to bcc Ta, bcc Nb and bcc Mo.", "Our list of phases has no other structure of this formula, so none was compared."], "values": {"formation_energy_eV_per_atom": -0.164, "energy_above_hull_meV_per_atom": 1, "cohesive_energy_eV_per_atom": 6.44, "band_gap_eV": 0.0, "states_at_fermi_level_per_eV_per_atom": 0.41, "unenhanced_sommerfeld_coefficient_mJ_per_K2_per_mol_of_atoms": 0.97, "density_g_per_cm3": 11.89, "volume_Å3_per_atom": 16.33, "magnetic_order": "none", "formation_energy_with_spin_orbit_eV_per_atom": -0.168, "band_gap_with_spin_orbit_eV": 0.0, "states_at_fermi_level_with_spin_orbit_per_eV_per_atom": 0.42, "dimensions_of_bonding": 3, "is_polar": false, "nearest_neighbours_Å": {"Mo–Mo": 2.72, "Ta–Mo": 2.78, "Nb–Mo": 2.79}, "neighbours": {"Ta1": "10 Mo (8 at 2.79 and 2 at 3.17 Å) and 4 Ta at 3.18 Å", "Ta2": "10 Mo (2 at 2.78, 6 at 2.79 and 2 at 3.17 Å), 2 Ta at 3.18 Å and 2 Nb at 3.20 Å", "Nb": "10 Mo (8 at 2.79 and 2 at 3.17 Å) and 4 Ta at 3.20 Å", "Mo1": "9 Mo (4 at 2.72 to 2.73 and 5 at 3.19 to 3.28 Å), 2 Nb at 2.79 Å and 3 Ta (2 at 2.79 and 1 at 3.17 Å)", "Mo2": "9 Mo (4 at 2.72 to 2.73 and 5 at 3.19 to 3.29 Å), 4 Ta (2 at 2.78 and 2 at 2.79 Å) and 1 Nb at 3.17 Å", "Mo3": "9 Mo (4 at 2.72 to 2.73 and 5 at 3.19 to 3.29 Å), 1 Nb at 2.79 Å and 4 Ta (3 at 2.79 and 1 at 3.17 Å)"}, "lowest_mixture_of_other_formulas": [{"formula": "TaMo2", "space_group": "I4/mmm", "share_of_atoms": 0.75, "formation_energy_eV_per_atom": -0.182, "structure_is_from": "OQMD"}, {"formula": "NbMo2", "space_group": "I4/mmm", "share_of_atoms": 0.25, "formation_energy_eV_per_atom": -0.114, "structure_is_from": "OQMD"}], "energy_above_that_mixture_meV_per_atom": 1}, "structure": {"cell": {"a": 4.516, "b": 9.013, "c": 9.626}, "sites": [["Ta", "2a", 0, 0, 0], ["Ta", "4h", 0, 0.2508, 0.5], ["Nb", "2d", 0.5, 0, 0.5], ["Mo", "4i", 0, 0, 0.3294], ["Mo", "4j", 0.5, 0, 0.1706], ["Mo", "8l", 0, 0.2501, 0.1708]], "relaxed_in": "r²SCAN", "before_relaxation": {"source": "a guess, made by putting other elements into another crystal's structure, and relaxing or resizing it with learned potentials", "space_group": "Immm", "cell": {"a": 4.514, "b": 9.024, "c": 9.679}, "sites": [["Ta", "2a", 0, 0, 0], ["Ta", "4h", 0, 0.2511, 0.5], ["Nb", "2d", 0.5, 0, 0.5], ["Mo", "4i", 0, 0, 0.3272], ["Mo", "4j", 0.5, 0, 0.1717], ["Mo", "8l", 0, 0.25, 0.1723]]}}, "notes_on_the_results": {"notes": ["The relaxed crystal is itself among the listed phases, one built by analogy with a form of Ta₃VMo₈.", "No lower state came from starting with parallel spins."]}, "run_times": {"relaxation_and_ground_state": ["The learned potential PET-MAD, first guess at the structure, which DFT may not use (12 atoms): 11 s on 4 vCPUs (AMD EPYC).", "r²SCAN single point, 4 runs (12 atoms): from 12 s (160 k-points, light settings) to 25 s (160 k-points, spin-polarised, light settings) on 4 vCPUs (AMD EPYC), summing to 75 s.", "r²SCAN single point (12 atoms, 540 k-points): 13 s on 16 vCPUs (AMD EPYC).", "r²SCAN relaxation, 2 runs (12 atoms): 14 s (192 k-points, 7 steps) and 24 s (540 k-points, 6 steps) on 16 vCPUs (AMD EPYC).", "r²SCAN single point with band energies (12 atoms, 288 k-points, bands at 192 k-points): 18 s on 16 vCPUs (AMD EPYC).", "r²SCAN single point with density of states (12 atoms, 135 k-points, 1,080-point k-mesh for the density of states): 14 s on 16 vCPUs (AMD EPYC).", "r²SCAN+SOC single point with density of states (12 atoms, 135 k-points, 1,080-point k-mesh for the density of states): 35 s on 16 vCPUs (AMD EPYC).", "Together these used 37 vCPU-minutes."]}}